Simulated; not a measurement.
{"formula": "Na2Ca4ZrNbSi4O17F", "space_group": "P2_1", "property": "orbital make-up of the electronic states", "method": {"name": "r²SCAN, with Löwdin's projections of the states", "program": "our DFT code", "known_error": "In our tests on 61 crystals, our DFT code and VASP agreed within 0.05 eV on a centre and 1 point on a share nine times in ten, but another choice of orbitals often changes a share by 10 to 60% of itself, and typically moves a centre by 0.1 eV, or by 0.3 for an early metal's d and 0.7 for a metal's p."}, "notes": ["Our DFT code projects the states on free atoms' orbitals, made orthogonal by Löwdin's method, and our own script averages over energy, so counts and shares are approximate.", "A shell's centre is the mean energy of the middle 80% of its filled states, over all its element's atoms, and its marks are the means around their 10% and 90% points. Its count includes its share of the bonds, so a formally empty shell has one too.", "What a shell has below the lowest energy that is counted, as in the 2s bands of N, O and F, is left out, so its count can be short.", "Energies are from the valence-band top, and states are counted down to −12 eV. A shell may have gaps between its marks, so its centre is a mean and needn't be a level. Weight in a distant band can pull a mark far out, and the centre too.", "The shares of the highest filled and the lowest empty state are means over any states that are degenerate with them. Those within 0.3 eV can differ, since a flatter band nearby can outweigh that state.", "The rest of the states lies in shells that aren't named, such as most elements' outer s, or in no orbital, as between the atoms. Most metals' empty p shells aren't projected on, so their neighbours' counts and shares take in part of that weight.", "The empty d shell of Ca is projected on for the shares, and not for the counts.", "The d shell of Ca is wide enough to take in part of the neighbours' states, so its weight in the filled states can be too high.", "The remaining notes are on the crystal's structure and ground state.", "In a wide-gap oxide of Ti, V, Nb, Ta, Mo or W, the gap in r²SCAN is typically 0 to 15% below the measured edge of absorption, by our tests."], "caution": "The crystal's structure or ground state is in some doubt; see the notes after the results.", "values": {"filled_shells": {"Zr 4d": {"electrons_per_atom": 1.7, "centre_eV": -3.42, "lower_mark_eV": -5.3, "upper_mark_eV": -1.4}, "Nb 4d": {"electrons_per_atom": 2.5, "centre_eV": -3.18, "lower_mark_eV": -4.7, "upper_mark_eV": -1.7}, "Si 3p": {"electrons_per_atom": 0.9, "centre_eV": -3.88, "lower_mark_eV": -6.0, "upper_mark_eV": -1.8}, "O 2p": {"electrons_per_atom": 5.2, "centre_eV": -2.19, "lower_mark_eV": -4.8, "upper_mark_eV": -0.5}, "F 2p": {"electrons_per_atom": 5.8, "centre_eV": -2.97, "lower_mark_eV": -3.3, "upper_mark_eV": -2.4}}, "shares_within_0.3_eV_of_the_valence_band_top_percent": {"O 2p": 96, "Ca 3d": 1, "the rest": 2}, "shares_within_0.3_eV_of_the_conduction_band_bottom_percent": {"Nb 4d": 64, "O 2p": 19, "Zr 4d": 9, "Ca 3d": 2, "Si 3p": 1, "the rest": 6}, "shares_of_the_highest_filled_state_percent": {"O 2p": 97, "Ca 3d": 1, "the rest": 2}, "shares_of_the_lowest_empty_state_percent": {"Nb 4d": 63, "O 2p": 17, "Zr 4d": 11, "Ca 3d": 2, "Si 3p": 1, "the rest": 5}}, "structure": {"cell": {"a": 7.294, "b": 10.259, "c": 10.837, "beta": 108.96}, "sites": [["Na", "2a", 0.0524, 0, 0.3675], ["Na", "2a", 0.1874, 0.1492, 0.122], ["Ca", "2a", 0.0531, 0.3801, 0.3481], ["Ca", "2a", 0.1989, 0.7645, 0.1533], ["Ca", "2a", 0.2989, 0.262, 0.854], ["Ca", "2a", 0.4461, 0.4916, 0.6337], ["Zr", "2a", 0.4467, 0.8734, 0.658], ["Nb", "2a", 0.3037, 0.6346, 0.865], ["Si", "2a", 0.0648, 0.6943, 0.4391], ["Si", "2a", 0.135, 0.4464, 0.0721], ["Si", "2a", 0.3034, 0.956, 0.921], ["Si", "2a", 0.3756, 0.1952, 0.5665], ["O", "2a", 0.0194, 0.7193, 0.2864], ["O", "2a", 0.0641, 0.7022, 0.7777], ["O", "2a", 0.0795, 0.981, 0.9171], ["O", "2a", 0.1151, 0.3209, 0.9814], ["O", "2a", 0.1386, 0.2055, 0.524], ["O", "2a", 0.1521, 0.5524, 0.4903], ["O", "2a", 0.1816, 0.8182, 0.5256], ["O", "2a", 0.2021, 0.5794, 0.0178], ["O", "2a", 0.2716, 0.4192, 0.2219], ["O", "2a", 0.274, 0.4747, 0.7856], ["O", "2a", 0.2912, 0.9586, 0.7678], ["O", "2a", 0.3795, 0.8169, 0.9899], ["O", "2a", 0.4092, 0.3007, 0.4633], ["O", "2a", 0.4191, 0.0819, 0.9961], ["O", "2a", 0.4275, 0.0471, 0.5402], ["O", "2a", 0.4558, 0.6988, 0.7557], ["O", "2a", 0.4784, 0.2524, 0.71], ["F", "2a", 0.2432, 0.9699, 0.2396]], "relaxed_in": "r²SCAN", "starting_structure": "a calculated one from the Materials Project"}, "ground_state": {"method": "r²SCAN", "program": "our DFT code", "energy_above_hull_meV_per_atom": 0, "magnetic_order": "none"}, "notes_on_the_results": {"notes": ["The remaining notes are on the crystal's structure and ground state.", "Learned potentials relaxed some other structures of this formula and put them higher, and DFT didn't calculate them, so one may still be lower."]}, "run_times": {"this_property": ["Our DFT code, r²SCAN single point with density of states, 2 runs (60 atoms, 36 k-points, 288-point k-mesh for the density of states): 8.9 to 9.5 min each on 16 vCPUs (AMD EPYC).", "Of these, the runs added for the analysis of the shells (methods run: r²SCAN) used 2.4 vCPU-hours.", "Of these, the runs added for the analysis of the band edges (methods run: r²SCAN) used 2.5 vCPU-hours.", "A calculation may also rest on runs that weren't added for it."]}}